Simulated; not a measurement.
{"formula": "KEuPdO3", "space_group": "C2/m", "property": "electric field gradients and quadrupole couplings", "method": {"name": "r²SCAN", "program": "dft", "known_error": "In our tests on 74 crystals, none a known magnet or with a U, 83 quadrupole couplings lay typically 10% from the measured ones, but small ones can be far off, and in four salts with nearly degenerate d orbitals Fe's Mössbauer splittings were mostly 1.6 to 3 times too large."}, "notes": ["The gradients are for atoms at rest. Vzz is the tensor's principal value of largest size. A coupling is the size of eQVzz/h, for the isotope's tabulated quadrupole moment Q (Stone, IAEA, INDC(NDS)-0833, 2021). A site's number counts its element's sites in the structure's order.", "Spin–orbit coupling is left out, which can move the gradients at and beside Eu. In our tests it moved some heavy elements' by next to nothing, and Bi's in Bi₂Se₃ by over half.", "The gradients are those of the magnetic state, whose order, uneven filling of the orbitals or slight distortion can give a site a gradient or an asymmetry that the structure's symmetry forbids. Where it makes a site's atoms differ, the largest is given. An NQR line leaves out the hyperfine field of that order, which would split it.", "The remaining notes are on the crystal's structure and ground state.", "r²SCAN puts Eu's filled 4f levels too high, which narrows the gap of a compound of divalent Eu or closes it, and its volume can be 5% too small. It also binds trivalent Eu too weakly, by about 0.6 eV for each Eu atom beyond its usual error, in our test against measurement.", "Beside the open 4f shell of trivalent Ce, Eu or Yb, the gap in r²SCAN usually opens at the 4f levels, and was 4 to 8 times too narrow in our tests on five oxides.", "r²SCAN can choose the wrong magnetic order, or give one to a crystal that really has none."], "caution": "The crystal's structure or ground state is in some doubt; see the notes after the results.", "values": {"sites": {"K": {"Vzz_1e21_V_per_m2": -1.17, "asymmetry": 0.29, "Vzz_axis": "at 58° to its shortest bond (to O)", "isotope": "39K", "quadrupole_coupling_size_MHz": 1.71, "highest_NQR_line_MHz": 0.867}, "Eu": {"Vzz_1e21_V_per_m2": null}, "Pd": {"Vzz_1e21_V_per_m2": null}, "O1": {"Vzz_1e21_V_per_m2": 13.1, "asymmetry": 0.36, "isotope": "17O", "quadrupole_coupling_size_MHz": 8.1, "highest_NQR_line_MHz": 2.37}, "O2": {"Vzz_1e21_V_per_m2": 6.66, "asymmetry": 0.31, "isotope": "17O", "quadrupole_coupling_size_MHz": 4.12, "highest_NQR_line_MHz": 1.21}, "O3": {"Vzz_1e21_V_per_m2": 9.37, "asymmetry": 0.19, "isotope": "17O", "quadrupole_coupling_size_MHz": 5.8, "highest_NQR_line_MHz": 1.73}}}, "structure": {"cell": {"a": 13.132, "b": 3.923, "c": 7.329, "beta": 104.64}, "sites": [["K", "4i", 0.1433, 0, 0.0639], ["Eu", "4i", 0.1509, 0, 0.577], ["Pd", "4i", 0.494, 0, 0.7229], ["O", "4i", 0.0057, 0, 0.3073], ["O", "4i", 0.3323, 0, 0.6321], ["O", "4i", 0.3477, 0, 0.2223]], "relaxed_in": "r²SCAN", "starting_structure": "a measured one from the Crystallography Open Database"}, "ground_state": {"method": "r²SCAN", "program": "dft", "energy_above_hull_meV_per_atom": 0, "magnetic_order": "ferromagnetic", "kind_of_order_is_decided_in_this_method": false}, "notes_on_the_results": {"notes": ["In 10²¹ V/m², Vzz comes out as −8.62 (asymmetry 0.69) at Eu. That isn't given as a value, since the f shell isn't half full, and this calculation can't be relied on for which of its orbitals are filled.", "In 10²¹ V/m², Vzz comes out as −5.74 (asymmetry 0.46) at Pd. That isn't given as a value, since it's what is left of large parts that cancel, on which our codes have disagreed.", "The remaining notes are on the crystal's structure and ground state.", "Its Eu has a moment of about 6 μB, which marks it as trivalent, or nearly so. The real trivalent ion has no moment in its ground state, since its orbital moment, which is left out here, cancels its spin. r²SCAN also puts its one empty majority-spin 4f level at or just above the Fermi level, which closes any real gap or makes it far too narrow.", "The magnetic order is undecided, since the lowest states are too close to rank with confidence."]}, "run_times": {"this_property": ["r²SCAN single point with electric field gradients (12 atoms, 240 k-points, spin-polarised): 32 s on 16 vCPUs (AMD EPYC)."]}}